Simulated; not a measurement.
{"formula": "VRh2Pt", "space_group": "P4/mmm", "property": "a calculation that gave no result", "of": {"calculation": "the spins' linear response", "settings": {"transition": "Néel", "functional": "r2SCAN"}}, "method": {"name": "the spins' linear response, for the crystal as relaxed in r²SCAN", "program": "dft"}, "notes": ["The remaining notes are on the crystal's structure and ground state.", "r²SCAN can give a metal moments that are too large, or that the real one lacks, and can choose the wrong order."], "structure": {"cell": {"a": 3.834, "c": 3.771}, "sites": [["V", "1a", 0, 0, 0], ["Rh", "2e", 0, 0.5, 0.5], ["Pt", "1c", 0.5, 0.5, 0]], "relaxed_in": "r²SCAN", "starting_structure": "a calculated one from the Alexandria database"}, "ground_state": {"method": "r²SCAN", "program": "dft", "energy_above_hull_meV_per_atom": 0, "magnetic_order": "antiferromagnetic"}, "notes_on_the_results": {"notes": ["The calculation in r²SCAN gave no ordering temperature. The response couldn't be completed, as happens where a moment dies on the finer mesh or the state is unstable, so there are no values."]}, "run_times": {"this_calculation": ["r²SCAN single point (8 atoms, 5×5×5 k-mesh, spin-polarised, light settings): 8 s on 4 vCPUs (AMD EPYC).", "r²SCAN single point with exchange couplings, stopped by an error (8 atoms, 9×9×9 k-mesh, spin-polarised): 32 s on 16 vCPUs (AMD EPYC).", "Together these used 9.1 vCPU-minutes."]}}